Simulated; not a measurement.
{"formula": "Cs2RbSeF", "space_group": "P4/mmm", "property": "relaxed structure and formation energy", "method": {"name": "r²SCAN+rVV10", "program": "dft"}, "notes": ["A learned potential took the relaxation's first steps, and DFT finished it. No distortion of lower symmetry was looked for, except any that an order of spins or orbitals brings, so the crystal may be unstable against one.", "The hull is built from a list of measured and predicted phases of these elements, in the same method. Most of those were relaxed by a learned potential and then loosely by DFT, which in a few left the potential's cell as it was.", "The formation energy is relative to bcc Cs, bcc Rb, trigonal Se and F₂ molecules.", "Our list of phases has no other structure of this formula, so none was compared.", "The gap in r²SCAN+rVV10 is typically 20 to 30% too narrow, by our tests."], "structure": {"cell": {"a": 5.62, "c": 5.409}, "sites": [["Cs", "2e", 0, 0.5, 0.5], ["Rb", "1a", 0, 0, 0], ["Se", "1c", 0.5, 0.5, 0], ["F", "1b", 0, 0, 0.5]], "relaxed_in": "r²SCAN+rVV10", "before_relaxation": {"source": "a calculated one from the Alexandria database", "space_group": "P4/mmm", "cell": {"a": 5.764, "c": 5.53}, "sites": [["Cs", "2e", 0, 0.5, 0.5], ["Rb", "1a", 0, 0, 0], ["Se", "1c", 0.5, 0.5, 0], ["F", "1b", 0, 0, 0.5]]}}, "values": {"formation_energy_eV_per_atom": -1.931, "energy_above_hull_meV_per_atom": 27, "cohesive_energy_eV_per_atom": 3.13, "band_gap_eV": 2.35, "gap_is_direct": true, "least_direct_gap_eV": 2.35, "density_g_per_cm3": 4.37, "volume_Å3_per_atom": 34.16, "magnetic_order": "none", "dimensions_of_bonding": 3, "is_polar": false, "nearest_neighbours_Å": {"Rb–F": 2.7, "Cs–F": 2.81, "Cs–Se": 3.9}, "neighbours": {"Cs": "2 F at 2.81 Å (180° apart), 4 Rb at 3.90 Å and 4 Se at 3.90 Å [CsF₂Se₄ octahedron]", "Rb": "2 F at 2.70 Å (180° apart), 8 Cs at 3.90 Å and 4 Se at 3.97 Å [RbF₂Se₄ octahedron, uneven bonds]", "Se": "8 Cs at 3.90 Å and 4 Rb at 3.97 Å", "F": "2 Rb at 2.70 Å and 4 Cs at 2.81 Å"}, "shortest_distances_of_other_pairs_Å": {"Cs–Cs": 3.97}, "lowest_mixture_of_other_formulas": [{"formula": "Cs2Se", "space_group": "Pnma", "share_of_atoms": 0.6, "formation_energy_eV_per_atom": -1.319, "structure_is_from": "the Materials Project"}, {"formula": "RbF", "space_group": "Fm-3m", "share_of_atoms": 0.4, "formation_energy_eV_per_atom": -2.916, "structure_is_from": "the Materials Project"}], "energy_above_that_mixture_meV_per_atom": 27}, "notes_on_the_results": {"notes": ["No moments survive from a start with parallel spins.", "The band gap is direct, at Γ."], "on_the_method": {"known_error": "On compounds with a large volume per atom in our tests, it missed measured formation enthalpies by 0.06 eV per atom and volumes by 1.7% on average. Its competing phases and elements may have used any of our builds. Put on one zero, their energies agreed within 0.13 meV per atom in nine of ten, but about one magnetic run in fifty ended in another state."}}, "run_times": {"relaxation_and_ground_state": ["The learned potential PET-MAD, first guess at the structure, which DFT may not use (5 atoms): 13 s on 4 vCPUs (Intel Xeon).", "r²SCAN+rVV10 single point, 2 runs (5 atoms): 7 s (48 k-points, spin-polarised) and 15 s (250 k-points) on 4 vCPUs (Intel Xeon).", "r²SCAN+rVV10 relaxation (5 atoms, 48 k-points, 4 steps): 16 s on 4 vCPUs (Intel Xeon).", "r²SCAN+rVV10 single point with band energies, 2 runs (5 atoms, 48 k-points): 7 s (bands at 3 k-points) and 9 s (bands at 42 k-points) on 4 vCPUs (Intel Xeon).", "Together these used 4.5 vCPU-minutes."]}}